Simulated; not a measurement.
{"step": "CH3CH(CH3)O* → CH3CHCH3* + O*", "face": "γ-TiAl(110)", "about": "Part of a network of reactions for the thermal atomic layer deposition of TiAl on itself. The slab was cut from the crystal at rev-vdW-DF2's lattice (a = 2.808, c = 4.064 Å), and is 8.4 Å thick, with its lowest 57% of atoms held and Al outermost. Its indices are those of the usual four-atom cell, whose a is √2 times that one. In rev-vdW-DF2 it had the lowest surface energy, by only 1 to 3%, of 8 endings of 5 low-index faces that aren't polar, each in its smallest cell, at chemical potentials midway between those of the film's equilibria with its two neighbouring solids. In rev-vdW-DF2's tests of this slab with Cl, CO and an adatom, a finer k-mesh than the energies' moved an energy of adsorption by up to 0.02 eV (1.3%), a wider cell (where the site was the same) by 0.02 eV (1.4%), and more held layers by 0.09 eV (6.0%), where the percentages are of those energies' mean size. The film is taken to be this form of the crystal, though it may grow in another, or be amorphous. The clean slab has no moment in rev-vdW-DF2, but r²SCAN+rVV10 has a magnetic state that is 5 meV an atom lower, which isn't used.", "method": "Plane-wave PAW DFT in our DFT code. rev-vdW-DF2 made the structures and vibrations, from starts that learned potentials proposed, and r²SCAN+rVV10, optB88-vdW and RPBE are single points on those structures. optB88-vdW is close kin to rev-vdW-DF2, so their agreement shows little, and RPBE has no dispersion, so it binds large fragments too weakly. A star marks what is adsorbed. Each fragment is alone in its cell on a clean face, where a film that grows is crowded and rough. Energies are electronic, with no zero-point energy unless they say so. The slab is Al48Ti36, with its lowest 48 atoms held, in a cell of 1.37 nm² by 25 Å, with a dipole correction. Its k-mesh is 2×2 shifted for structures and 3×3 for energies, which are extrapolated from a Gaussian smearing of 0.2 eV. Each energy had a search for lower electronic states. rev-vdW-DF2's also tested for a magnet, and the other methods have spin only where it found one. Wavenumbers are with the slab held still, so by the reduced mass the stretch of a bond to one of its atoms is too low, by up to about half where that atom is much the lighter. Reactants and products are each at their lowest found, and apart, from runs that aren't among those timed here. Atoms count as bonded within 1.22 times the sum of their covalent radii plus 0.1 Å, and hollows of different stacking aren't told apart.", "search": "The learned potential PET-MAD began 18 scans and 40 guesses with the bonds half made, and refined the lowest, which it also tried at 24 other places. Another learned potential climbed from 32 copies of the lowest tops. DFT tried 4 of the lowest paths, and a lower one may exist. Moves between sites and conformers are taken to be faster than the step. One calculator jumped between all these structures, which is the likely cause of any warning on its trajectory's energy.", "known_errors": ["Against 15 barriers of small molecules on Ru, Rh, Ir and NiAl, derived from measurements (three are those of functionals that match molecular beams, one of them RPBE), the mean absolute error was 0.41 eV (46% of the mean size) in rev-vdW-DF2, 0.50 (55%) in r²SCAN+rVV10, 0.35 (39%) in optB88-vdW and 0.16 (18%) in RPBE. On average rev-vdW-DF2 put the 7 from the gas 0.56 eV (77%) too low, the 5 splittings on the surface 0.29 eV (31%) too low and the 3 recombinations 0.28 eV (22%) too high. In rev-vdW-DF2, 29 differences between them of over 0.2 eV (0.87 on average) were 58% off, and 86% had the right sign. So rev-vdW-DF2 missed our pass mark (0.2 eV and 25%, with differences under 50% off and 85% right in sign). RPBE met it. Trends between faces are barely tested. No measured case had a halogen, a precursor or a large ligand, or was on Mo or a silicide.", "A random 162 steps were searched again on PET-MAD alone, about three times as hard and from another seed. In rev-vdW-DF2 its top was over 0.1 eV lower (about 14% of a typical barrier) in 24, and that much higher in 11. Only 10 of the lower ones were converged saddles that lead to the products, and those were at most 0.5 eV lower.", "As a test of the program alone, VASP made r²SCAN+rVV10 single points on the same structures for 1099 steps of smaller fragments without spin. Its barriers differed from our DFT code's by a mean 0.004 eV (0.6% of their mean size), and by at most 0.03."], "outcome": "The top is a saddle that was converged on DFT's forces, with a negative curvature along its mode. DFT relaxations from its two sides gave the structures before and after it. Those could stop at 0.05 eV/Å, so either may be a shelf and no true minimum.", "top_above_the_reactants_eV": {"rev-vdW-DF2": 0.93, "r²SCAN+rVV10": 1.02, "optB88-vdW": 0.88, "RPBE": 1.09, "range": "0.21 eV, 21% of their mean size (0.14 eV without RPBE)"}, "reaction_energy_eV": {"rev-vdW-DF2": -0.85, "r²SCAN+rVV10": -0.81, "optB88-vdW": -0.95, "RPBE": -0.71, "range": "0.24 eV, 29% of their mean size (0.14 eV without RPBE)", "signs": "agree"}, "rates": {"about": "By transition-state theory, at kT/h over the highest in free energy of the top and the two sides, with no tunnelling, diffusion or count of equivalent paths. Where two fragments meet, a constant is per site, and is to be multiplied by both coverages. The adsorbate's atoms vibrate harmonically on a rigid slab, with imaginary modes and those under 50 cm⁻¹ raised to that, which understates the entropy of what is loosely bound.", "°C": [200, 300, 400], "forward": {"rev-vdW-DF2_zero_point_change_to_the_top_eV": -0.13, "rev-vdW-DF2_prefactor_over_the_top_at_300_°C_per_s": "1.9e+13", "log10_rate_constant_per_s": {"rev-vdW-DF2": [4.7, 6.3, 7.4], "r²SCAN+rVV10": [3.7, 5.5, 6.7], "optB88-vdW": [5.3, 6.7, 7.8], "RPBE": [3.0, 4.9, 6.2], "range": [2.3, 1.8, 1.6], "range_without_RPBE": [1.6, 1.2, 1.1]}}, "backward": {"rev-vdW-DF2_zero_point_change_to_the_top_eV": -0.05, "rev-vdW-DF2_prefactor_over_the_top_at_300_°C_per_s": "1.4e+13", "log10_rate_constant_per_s": {"rev-vdW-DF2": [-5.4, -2.1, 0.2], "r²SCAN+rVV10": [-5.9, -2.5, -0.2], "optB88-vdW": [-5.9, -2.5, -0.2], "RPBE": [-5.6, -2.3, 0.1], "range": [0.5, 0.4, 0.4], "range_without_RPBE": [0.5, 0.4, 0.4]}}}, "in_rev-vdW-DF2": {"apart": {"CH3CH(CH3)O*": "O to 2 Al", "CH3CHCH3*": "C to 1 Al", "O*": "O to 2 Al and 2 Ti"}, "along_the_path": {"before": {"eV_against_the_top_on_the_structures_mesh": -0.92, "parting_C5–O11_Å": 1.47, "bonded": "O to 2 Al"}, "top": {"eV_against_the_top_on_the_structures_mesh": 0.0, "parting_C5–O11_Å": 2.13, "bonded": "O to 2 Al and 1 Ti"}, "after": {"eV_against_the_top_on_the_structures_mesh": -0.14, "parting_C5–O11_Å": 2.86, "bonded": "O to 2 Al and 1 Ti"}}, "at_the_top": {"bonds_to_the_slab_Å": {"O11–Al(s)": [1.83, 1.83], "O11–Ti(s)": [2.23]}, "own_bonds_Å": {"C1–C5": 1.48, "C5–C7": 1.46}, "bader_charge_e": -1.31, "bader_charges_e": {"C1": 0.01, "C5": 0.07, "C7": -0.01, "O11": -1.55}, "work_function_eV": {"clean": 4.29, "with_it": 3.64}, "d_band_centre_of_the_bonded_atoms_when_clean_eV": 1.13, "largest_move_of_a_slab_atom_Å": 0.26, "wavenumbers_cm-1": "256i 39 63 86 139 157 174 195 247 381 427 551 780 880 910 920 1028 1133 1144 1297 1328 1358 1378 1405 1416 1432 2533 2874 2919 2941 2992 3029 3074", "structure_Å": "C1 0.00 0.00 3.03; H2 0.88 -0.29 2.42; H3 0.30 -0.13 4.09; H4 -0.82 -0.70 2.83; C5 -0.37 1.41 2.78; H6 -1.41 1.70 2.91; C7 0.66 2.44 2.84; H8 1.42 2.23 3.62; H9 0.27 3.46 2.96; H10 1.25 2.43 1.87; O11 -0.75 1.29 0.68; Ti(s) 0.63 1.30 -1.06; Al(s) -1.44 -0.25 0.00; Al(s) -1.46 2.83 0.00"}}, "run_times": ["a search for a fragment's poses with the learned potential PET-MAD (95 atoms): 981 s on 16 vCPUs (Intel Xeon).", "a search for a step's saddles with the learned potential PET-MAD (95 atoms): 1,949 s on 16 vCPUs (AMD EPYC).", "rev-vdW-DF2 search for a saddle and its ends in our DFT code, with the learned potential PET-MAD choosing the steps, 2 runs (95 atoms): 810 to 957 s each on 16 vCPUs (AMD EPYC, Intel Xeon).", "rev-vdW-DF2 relaxation of a slab in our DFT code (84 atoms): 24 s on 16 vCPUs (AMD EPYC).", "rev-vdW-DF2 single point on a slab in our DFT code, with a search for lower electronic states, 3 runs (84 to 95 atoms): 22 to 465 s each on 16 vCPUs (AMD EPYC, Intel Xeon).", "r²SCAN+rVV10 single point on a slab in our DFT code, with a search for lower electronic states, 2 runs (84 to 95 atoms): 85 to 452 s each on 16 vCPUs (AMD EPYC, Intel Xeon).", "optB88-vdW single point on a slab in our DFT code, with a search for lower electronic states, 2 runs (84 to 95 atoms): 35 to 58 s each on 16 vCPUs (AMD EPYC).", "RPBE single point on a slab in our DFT code, with a search for lower electronic states, 2 runs (84 to 95 atoms): 26 to 48 s each on 16 vCPUs (AMD EPYC, Intel Xeon).", "searches for saddles and their ends with a learned potential, and not DFT (95 atoms): 16 s on one shared H100.", "rev-vdW-DF2 force constants of an adsorbate by finite differences in our DFT code, 2 runs (95 atoms): 405 to 787 s each on 16 vCPUs (AMD EPYC)."]}